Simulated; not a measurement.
{"formula": "RbGd(SO4)2·H2O", "space_group": "P2_1/c", "property": "band gap", "method": {"name": "HSE06, without phonons or spin–orbit coupling", "program": "dft", "known_error": "In our tests on 19 crystals other than halides to which it gave over 6 eV, HSE06 missed the measured gap, mostly an edge of absorption, by 0.65 eV on average, and was usually too narrow."}, "notes": ["HSE06 with spin–orbit coupling isn't set up here for magnets.", "Coordinates of k are in the reciprocal axes of the conventional cell.", "The remaining notes are on the crystal's structure and ground state.", "r²SCAN can choose the wrong magnetic order, or give one to a crystal that really has none."], "caution": "The crystal's structure or ground state is in some doubt; see the notes after the results.", "structure": {"cell": {"a": 10.299, "b": 8.334, "c": 10.476, "beta": 119.43}, "sites": [["Rb", "4e", 0.2073, 0.1591, 0.1798], ["Gd", "4e", 0.255, 0.64, 0.039], ["H", "4e", 0.3283, 0.5178, 0.4798], ["H", "4e", 0.4436, -0.0601, 0.1386], ["S", "4e", 0.057, 0.6357, 0.1839], ["S", "4e", 0.5057, 0.706, 0.9024], ["O", "4e", 0.069, 0.7397, 0.5877], ["O", "4e", 0.0859, 0.7069, 0.3241], ["O", "4e", 0.0957, 0.0678, 0.3882], ["O", "4e", 0.1676, 0.5111, 0.2038], ["O", "4e", 0.3422, 0.5835, 0.5622], ["O", "4e", 0.3787, 0.6205, 0.902], ["O", "4e", 0.4048, 0.0902, 0.6301], ["O", "4e", 0.4025, 0.2115, -0.0406], ["O", "4e", 0.4447, 0.6769, 0.2795]], "relaxed_in": "r²SCAN", "starting_structure": "a calculated one from the Materials Project"}, "values": {"band_gap_eV": 7.4, "gap_type": "direct", "valence_top_at": "Γ", "conduction_bottom_at": "Γ", "least_direct_gap_eV": 7.4, "band_gap_with_spin_orbit_eV": null}, "ground_state": {"method": "r²SCAN", "program": "dft", "energy_above_hull_meV_per_atom": 0, "band_gap_eV": 4.63, "magnetic_order": "ferromagnetic", "kind_of_order_is_decided_in_this_method": false}, "notes_on_the_results": {"notes": ["Both edges belong to the majority spin.", "The valence bands are as high at a point near k = (0.11, 0, 0.11), to within 0.01 eV.", "The remaining notes are on the crystal's structure and ground state.", "The crystal's relaxation moved far from the starting structure.", "The magnetic order is undecided, since the lowest states are too close to rank with confidence."]}, "run_times": {"this_property": ["HSE06 single point with band energies (60 atoms, 8 k-points, bands at 6 k-points, spin-polarised): 72 s on 32 vCPUs (AMD EPYC)."]}}